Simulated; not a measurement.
{"material": "A free film of β (C2/m) Ga2O3 with (100) faces, 6 layers of cations thick, at its crystal's own lattice, bare", "series": ["A free film of β (C2/m) Ga2O3 with (100) faces, at its crystal's own lattice, bare. What changes is the thickness.", "A free film of β (C2/m) Ga2O3 with (100) faces, 6 layers of cations thick, bare. What changes is the strain.", "A free film of β (C2/m) Ga2O3 with (100) faces, 6 layers of cations thick, at its crystal's own lattice, bare. What changes is the cell, in which a larger one allows more reconstructions.", "A free film of Ga2O3, about 1.5 nm thick, at its crystal's own lattice, bare. What changes is the phase and its face."], "method": "Plane-wave PAW DFT in VASP 6.6.1, with static nuclei and a 600 eV cutoff, on a neutral periodic film of Ga12O18 with 14 Å of vacuum and a dipole correction. It was cut from the crystal's r²SCAN+rVV10 structure (indexed on a cell of 12.246, 3.042 and 5.813 Å at 90.0°, 103.8° and 90.0°), with a face of 3.042 × 5.813 Å at 90.0°. Energies are on a 3×3 k-mesh that is shifted off Γ. Levels are on a 6×4 one with Γ, which can miss a band's edge, and so are HSE06's energies, as differences from r²SCAN+rVV10's. One-shot HSE06 is HSE06's energy and levels on r²SCAN+rVV10's orbitals, without self-consistency. There is no vibrational energy, substrate or electrode. The learned potential PET-MAD, with an electrostatic term of ours, relaxed 288 arrangements of a face on 2 cuts between the layers of cations, with the inside held, and then 10 whole films. It also relaxed 1 start made from the forms that like films take at another thickness or strain, in a smaller cell or in a like compound. With steps from PET-MAD, r²SCAN+rVV10 relaxed 1 structure. No larger cell was searched, and no other phase unless this film or a like one fell into it. Every atom was free, with no symmetry. The other functionals' values are single points on that structure and on its crystal's. Quantum ESPRESSO's are from its version 7.5, on PseudoDojo's norm-conserving files at 90 Ry. By our own marks, a film keeps its phase if at most a twentieth of its middle layers' bonds break, as few are new, and as vectors they lie within 0.35 Å of the crystal's on average. A bond that moves by over 1.2 Å counts as broken.", "known_errors": ["r²SCAN+rVV10's bare surface energies, as means over Wulff shapes, against 17 measured on oxides, nearly all by calorimetry on powders: 28% off on average (our mark is 25%), and 7 are too large in size; the changes between them are 79% off (mark 50%), and 37 of 49 go the right way. This missed our marks. The measurements disagree too: monoclinic ZrO2 has 3.45 J/m² by its heat of solution (Radha et al., 2009), and 1.93 by that of adsorbing water (Drazin and Castro, 2015).", "r²SCAN+rVV10's shifts of the outer atoms, against 18 from diffraction on TiO2, Al2O3, MgO and ZnO: 64% off on average (our mark is 40%), and 12 are too large in size; 16 of 18 have the right sign. This missed our marks.", "The crystals' ionisation energies in HSE06, one-shot or self-consistent, against 9 from photoemission on oxides and GaN: 7% off on average (our mark is 10%), and 3 are too large in size; the changes between them are 71% off (mark 50%), and 24 of 27 go the right way. This missed our marks.", "A search with twice the effort, from another seed, found a lower form, by over 0.02 J/m², in 0 of 40 bare films that keep their phase. The largest gain was 0.00 J/m², or 0% of their mean surface energy.", "The records give the forms so found, but a film with no such start may have missed as much.", "In PBEsol, Quantum ESPRESSO's energies for each area differ from VASP's by 1.1% on average, in 82 of our bare films.", "On average over the 11 of our bare Ga2O3 films that had both, one-shot HSE06 differs from self-consistent HSE06 by 0.3% in the energy for each area, +0.09 eV (+1.2%) in the ionisation energy and +0.02 eV (+0.5%) in the gap."], "thickness_at_the_crystal's_density_nm": 1.78, "r²SCAN+rVV10_phase": "Of the 28 bonds that its middle has as cut, it has broken 0, and it has made 0 new. As vectors they lie 0.03 Å from the crystal's. The coordination there is 4.9. So it keeps its phase.", "energies": {"about": "The film's energy over that of its crystal, for the area of its two faces, so it's their mean.", "surface_energy_J_per_m2": {"r²SCAN+rVV10": 0.889, "r²SCAN": 0.673, "PBEsol": 0.59, "LDA": 0.774, "one-shot HSE06": 0.538, "PBEsol in Quantum ESPRESSO": 0.601, "spread_as_percent_of_the_main_value": 39}, "the_compound's_usual_phase": "β (C2/m)", "the_film's_energy_over_that_phase's_crystal_meV_per_cation": {"r²SCAN+rVV10": 163.5, "r²SCAN": 123.9, "PBEsol": 108.5, "LDA": 142.4, "one-shot HSE06": 98.9}}, "r²SCAN+rVV10_stress": {"about": "The film's stress beyond its crystal's, as the mean of its two faces. It's positive where a face would shrink, and x is along the cell's first axis.", "surface_stress_N_per_m": {"xx": 3.33, "yy": 1.52, "xy": 0.0}}, "levels_eV": {"the_top's_vacuum_over_the_bottom's": {"r²SCAN+rVV10": 0.0, "r²SCAN": 0.0, "PBEsol": 0.0, "LDA": 0.0}, "about_the_edges": "Against the vacuum beside each face. The film's own edges are its last filled and first empty levels, wherever in the film they lie. The crystal's edges are those of the bulk, placed by the mean potential at the middle layers' cations, so they leave out surface states and confinement.", "the_film's_own_edges": {"r²SCAN+rVV10": {"top": {"ionisation_energy": 7.34, "electron_affinity": 4.44}, "bottom": {"ionisation_energy": 7.34, "electron_affinity": 4.44}, "gap": 2.9}, "one-shot HSE06": {"top": {"ionisation_energy": 8.18, "electron_affinity": 4.13}, "bottom": {"ionisation_energy": 8.18, "electron_affinity": 4.13}, "gap": 4.05}}, "the_crystal's_edges": {"r²SCAN+rVV10": {"top": {"ionisation_energy": 7.33, "electron_affinity": 4.39}, "bottom": {"ionisation_energy": 7.33, "electron_affinity": 4.39}, "gap": 2.94}, "one-shot HSE06": {"top": {"ionisation_energy": 8.18, "electron_affinity": 4.06}, "bottom": {"ionisation_energy": 8.18, "electron_affinity": 4.06}, "gap": 4.12}}}, "r²SCAN+rVV10_structure": {"about": "Coordinations are Hoppe's effective ones, with their weighted bond lengths. An anion's charge is Bader's, with its hydrogens'. A face's anions are those down to 1.2 Å under its outer layer of cations.", "space_group_within_0.05_A": "P2/m", "its_cut_leaves_two_like_faces": true, "the_crystal": {"coordination": 4.9, "bond_A": 1.931, "bader_charge_e": 1.95, "anions": ["4 O on 3 cations at 1.89 Å, -1.30 e", "2 O on 4 cations at 2.01 Å, -1.31 e"]}, "layers_of_cations_from_the_top": {"coordination": [4.5, 4.9, 4.9, 4.9, 4.9, 4.5], "bond_A": [1.92, 1.928, 1.931, 1.931, 1.928, 1.92], "bader_charge_e": [1.92, 1.96, 1.96, 1.96, 1.96, 1.92]}, "spacings_between_them_A": [2.968, 2.943, 2.969, 2.942, 2.968], "their_changes_from_the_crystal's_percent": [-0.1, -1.1, -0.1, -1.1, -0.1], "each_face's_anions_and_any_foreign_ones_inside": {"top": ["2 O on 3 cations at 1.95 Å, -1.27 e"], "bottom": ["2 O on 3 cations at 1.95 Å, -1.27 e"]}, "cell_A": [[3.042, 0.0, 0.0], [0.0, 5.813, 0.0], [0.0, 0.0, 29.9]], "fractional_positions": {"O": "0.4944 0.7059 0.7666; 0.4943 0.2742 0.7660; 0.9943 0.9875 0.7015; 0.9942 0.4940 0.6941; 0.4941 0.2101 0.6315; 0.4941 0.7675 0.6296; 0.9942 0.9673 0.5684; 0.9943 0.5206 0.5664; 0.4945 0.2379 0.5019; 0.4945 0.7496 0.4980; 0.9949 0.4671 0.4336; 0.9949 0.0204 0.4316; 0.4952 0.2195 0.3703; 0.4954 0.7769 0.3685; 0.9956 0.4932 0.3059; 0.9957 0.9997 0.2985; 0.4959 0.7134 0.2340; 0.4959 0.2817 0.2334", "Ga": "0.9945 0.4905 0.7575; 0.4944 0.9893 0.7371; 0.4942 0.4884 0.6598; 0.9941 0.0031 0.6362; 0.4943 0.7311 0.5625; 0.9946 0.2438 0.5367; 0.9945 0.7440 0.4632; 0.4951 0.2568 0.4374; 0.9955 0.9838 0.3638; 0.4957 0.4986 0.3401; 0.4958 0.9982 0.2629; 0.9962 0.4972 0.2425"}}, "run_times": ["a search of the faces with the learned potential PET-MAD, 2 runs (30 atoms): 122 to 187 s each on 16 vCPUs (AMD EPYC).", "relaxations with the learned potential PET-MAD (30 atoms): 34 s on 8 vCPUs (Intel Xeon).", "a film's PBEsol single point in Quantum ESPRESSO (30 atoms): 456 s on 16 vCPUs (AMD EPYC).", "a crystal's PBEsol single point in Quantum ESPRESSO (10 atoms): 83 s on 8 vCPUs (AMD EPYC)."]}